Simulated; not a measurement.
{"formula": "AlNbO4", "space_group": "C2/m", "property": "doping limits", "method": {"name": "r²SCAN supercells of the charged native defects, at one k-point, relaxed in VASP, given their energies by single points in our DFT code, corrected for their size, and set against HSE06's band edges", "program": "VASP 6.6.1 for the supercells' structures, with our DFT code for their energies, our DFT code for the band edges and the permittivity, and pydefect 0.10.1 for the correction", "known_error": "Where two crystals' limits differed by 0.75 eV or more, the one with the lower value had reached the higher measured carrier density in 26 of 26 p-type pairs, mostly against three oxides, and 36 of 47 n-type ones, and in wide gaps the limits can be too hopeful by 0.7 eV or more. Those tests had VASP's energies for the supercells, and not our DFT code's. The cells weren't relaxed again in our DFT code, which would usually change the energies only slightly."}, "notes": ["The limits are from vacancies of Al, Nb and O; interstitial Al, Nb and O; the antisites O on Al, O on Nb, Al on O, Nb on O, Nb on Al and Al on Nb. Of the sites of O, only three were calculated. Net charges are in brackets, with any spin. With its electrons paired, each is taken at its usual charges, or, if it has none, at growing charges of both signs, up to one that is too great for it, and beyond 4 only as far as its ions' full charges lead. Unpaired electrons are tried where one of those states has a level for them. A listed state needn't be the defect's stable one anywhere in the gap, and at a high charge may include carriers that the host traps beside it. The supercell has 96 atoms, and its images lie 10.0 Å apart. There, at one mean-value k-point, away from Γ, VASP relaxed 127 defect structures with PBEsol, and then, with r²SCAN, each defect's best at each charge that it held. A relaxation stops, often at its first step in the second functional, once it is predicted to gain under 4 meV more in the first or 8 meV in the second, and that gain is counted. One that runs out of steps may have up to 50 meV left. The size correction (after Kumagai and Oba) uses a static permittivity of 8.0 to 14.4 by axis.", "A limit is the Fermi level at which the first of these native defects costs nothing, and says nothing of whether a dopant dissolves or is shallow.", "The remaining notes are on the crystal's structure and ground state.", "A crystal with this formula and space group has been made, but this one began from another, predicted structure, and needn't have the same arrangement of atoms.", "In a wide-gap oxide of Ti, V, Nb, Ta, Mo or W, the gap in r²SCAN is typically 0 to 15% below the measured edge of absorption, by our tests."], "caution": "Some of these results are doubtful; see the notes after them.", "structure": {"cell": {"a": 11.828, "b": 3.769, "c": 6.611, "beta": 105.91}, "sites": [["Al", "4i", 0.0994, 0, 0.1814], ["Nb", "4i", 0.1905, 0, 0.7521], ["O", "4i", 0.0624, 0, 0.8778], ["O", "4i", 0.1291, 0, 0.4748], ["O", "4i", 0.2659, 0, 0.1721], ["O", "4i", 0.3651, 0, 0.8056]], "relaxed_in": "r²SCAN", "starting_structure": "a calculated one from the Materials Project"}, "values": {"host_band_gap_eV": 4.67, "p_type_limit_above_valence_band_eV": 2.0, "n_type_limit_below_conduction_band_eV": -0.05, "growth_for_these_limits": "the best for each doping", "are_only_lower_bounds": true}, "ground_state": {"method": "r²SCAN", "program": "our DFT code", "energy_above_hull_meV_per_atom": 51, "magnetic_order": "none"}, "notes_on_the_results": {"notes": ["Aligned by the mean electrostatic potential, HSE06's valence-band top lies 0.77 eV below r²SCAN's, and its conduction-band bottom 0.38 eV above r²SCAN's, whose gap is 3.52 eV with the supercell's settings. HSE06 can make a gap this wide too narrow, and both limits too hopeful. In our tests the limits were up to 0.7 eV too hopeful in main-group oxides and nitrides, and the gaps fell shortest in salts, while those of titanates and a tantalate were about right. The chemical potentials are bounded by the crystal's competing phases, calculated in our DFT code with r²SCAN at 0 K, and by O₂ at 1000 K and 1 bar, with free energies from CODATA and the NIST-JANAF tables. Any lower form of its own formula is ignored. These energies put the crystal 24 meV per atom above its competing phases of other formulas, which is within the functional's error, so it is taken as level with them, which narrows the chemical potentials' range or fixes them.", "The formation energies and limits are from single points in our DFT code with r²SCAN, at the same k-point, on the structures that VASP relaxed in that functional. The elements' energies are our DFT code's too, as the chemical potentials are. The structures, the spins and the orbitals that decide which states count are VASP's. So are r²SCAN's own gap and band edges above, and the energy by which the perfect crystal traps a carrier, which therefore compares only roughly with the energies here.", "p-type limit: 2.00 eV, counted from the valence-band top into the gap. With the Fermi level there, Nb on Al (2+) costs nothing. This is with chemical potentials, counted from the elements at 0 K, of −6.62 eV for Al, −7.36 eV for Nb and −1.10 eV for O, in equilibrium with O₂ gas at 1000 K and 1 bar, solid Al₂O₃ from the Materials Project and solid Nb₂O₅ from the Materials Project.", "In that growth, with the Fermi level at the valence-band top, the formation energies, in the order in which the donors would pin it, are −4.00 eV for Nb on Al (2+), −2.76 eV for the O vacancy (2+), −5.54 eV for Al on O (5+), −2.70 eV for interstitial Al (3+), −3.04 eV for Al on O (4+, spin 1/2), −2.76 eV for interstitial Nb (4+, spin 1/2), an uncertain amount for Nb on O (7+), an uncertain amount for Nb on O (6+, spin 1/2), −0.50 eV for Nb on Al (+, spin 1/2), −0.70 eV for Nb on O (5+), 0.38 eV for Al on O (3+), 1.37 eV for Nb on O (4+, spin 3/2), 0.88 eV for interstitial Al (2+, spin 1/2), 0.61 eV for the O vacancy (+, spin 1/2), 3.64 eV for Nb on O (3+), 3.39 eV for Al on O (2+, spin 1/2), 6.49 eV for Nb on O (2+, spin 1/2), 6.63 eV for Al on O (+), 6.93 eV for O on Al (+), 8.81 eV for O on Nb (+) and 9.94 eV for Nb on O (+). Where an amount is called uncertain, the potentials at the distant atoms, on which its correction for the supercell's size is aligned, disagree among themselves. The energy of interstitial Nb (5+) isn't given, since its structure may not be the lowest. For a lower form of Nb on O (7+) there is only a rough estimate from PBEsol, by which it would pin the Fermi level later. Nb on Al (2+) has 6 O at 1.90 to 2.14 Å, where Al had 6 O at 1.84 to 1.99 Å.", "n-type limit: −0.05 eV, counted from the conduction-band bottom into the gap, and so inside the band. Only with the Fermi level there would Al on Nb (2−) cost nothing. In a gap this wide, the error in that edge leaves it open whether n-type doping is hindered. This is with chemical potentials, counted from the elements at 0 K, of −3.48 eV for Al, −2.12 eV for Nb and −3.20 eV for O, in equilibrium with solid Al₂O₃ from the Materials Project, solid Nb₂O₅ from the Materials Project and solid Nb₁₂O₂₉ from the Materials Project.", "In that growth, with the Fermi level at the conduction-band bottom, the formation energies, in the order in which the acceptors would pin it, are 0.10 eV for Al on Nb (2−), 0.21 eV for interstitial O (2−), 0.39 eV for the Al vacancy (3−), an uncertain amount for O on Al (5−), an uncertain amount for the Nb vacancy (5−), 3.94 eV for O on Al (4−, spin 1/2), 3.03 eV for the Al vacancy (2−, spin 1/2), 4.57 eV for O on Al (3−), an uncertain amount for O on Nb (5−), 8.75 eV for O on Nb (4−, spin 1/2), 2.34 eV for Al on Nb (−, spin 1/2), 2.44 eV for interstitial O (−, spin 1/2), 6.63 eV for O on Al (2−, spin 1/2), 10.17 eV for O on Nb (3−), 10.87 eV for O on Nb (2−, spin 1/2), 6.71 eV for Nb on O (−), 7.19 eV for Al on O (−), 9.32 eV for O on Al (−) and 12.57 eV for O on Nb (−, spin 1). Where an amount is called uncertain, the potentials at the distant atoms, on which its correction for the supercell's size is aligned, disagree among themselves. For the Nb vacancy (4−) there is only a rough estimate from PBEsol, by which it would pin the Fermi level later. Al on Nb (2−) has 5 O at 1.71 to 1.95 Å, where Nb had 5 O at 1.78 to 2.00 Å.", "Interstitial Al (4+), O on Al (3+), O on Al (2+), O on Nb (3+) and O on Nb (2+) are left out, since each doesn't hold that charge here, and takes electrons from the valence band or from distant atoms. O on Nb (7−), O on Nb (6−), Al on O (3−), Al on O (2−), Nb on O (3−) and Nb on O (2−) are left out, since each doesn't hold that charge here, and gives electrons to the conduction band or to distant atoms. Whether a defect holds a charge was tested only in PBEsol or r²SCAN, so a state that is left out might be held with the Fermi level between r²SCAN's band edge and HSE06's. The n-type limit lies beyond r²SCAN's own band edge, so such a state could pin the Fermi level sooner. One of the runs for each of O on Al (5−) and O on Nb (−, spin 1) gave no usable energy, so a cheaper form may have been missed.", "A self-trapped electron in the perfect crystal, which isn't counted here, costs nothing with the Fermi level 0.42 eV below the conduction-band bottom, by VASP, so it may pin the Fermi level there first.", "The remaining notes are on the crystal's structure and ground state.", "The crystal lies 51 meV per atom above another structure of this formula, one from the Materials Project in space group C2/m too but with its atoms arranged differently."]}, "run_times": {"this_property": ["Our DFT code, r²SCAN single point (12 atoms, 72 k-points): 9 s on 4 vCPUs (AMD EPYC).", "Our DFT code, HSE06 single point with band energies (12 atoms, 36 k-points, bands at 4 k-points): 29 s on 16 vCPUs (AMD EPYC).", "Our DFT code, r²SCAN single point with band energies (12 atoms, 128 k-points, bands at 4 k-points): 12 s on 4 vCPUs (AMD EPYC).", "Our DFT code, r²SCAN DFPT Γ-point phonons, permittivity and Born charges with their ground state (12 atoms, 72 k-points, further k-points of its own for the field's response): 18 s on 16 vCPUs (AMD EPYC).", "pydefect, finite-size charge corrections, 169 runs: 2 to 4 s each on 4 vCPUs, summing to 7.0 min.", "Our DFT code, r²SCAN single point, 42 runs (1 k-point): from 18 s (96 atoms) to 2.5 min (96 atoms, spin-polarised, charged cell) on 4 vCPUs (Intel Xeon), summing to 46 min.", "Its runs, timed or not, include those on the perfect crystal, and any on an element, but not those behind its hull of competing phases."]}}